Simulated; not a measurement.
{"formula": "CaAcPH2", "space_group": "Cmcm", "property": "band gap", "method": {"name": "HSE06, without phonons or spin–orbit coupling, but for the values that name the coupling", "program": "dft", "known_error": "In our tests on 150 semiconductors to which it gave 1 to 4 eV, HSE06 missed the measured gap by 0.3 eV on average, and was up to about 1 eV too narrow in ionic ones."}, "notes": ["HSE06's band edges were sought on its k-mesh, at points where the ground state's bands lie at or near their edges, and where its own levels pointed to a narrower gap. So a place that symmetry doesn't fix is usually taken from those bands, and is only rough.", "The change that spin–orbit coupling makes to the gap is from HSE06 made self-consistent with it.", "Coordinates of k are in the reciprocal axes of the conventional cell."], "structure": {"cell": {"a": 4.113, "b": 12.03, "c": 7.648}, "sites": [["Ca", "4a", 0, 0, 0], ["Ac", "4c", 0, 0.2646, 0.25], ["P", "4c", 0, 0.5622, 0.25], ["H", "8f", 0, 0.1848, 0.5677]], "relaxed_in": "r²SCAN", "starting_structure": "a calculated one from the Alexandria database"}, "values": {"band_gap_eV": 1.29, "gap_type": "indirect", "valence_top_at": "zone-boundary point k = (0, 1, 0)", "conduction_bottom_at": "near k = (0.43, 1, 0)", "least_direct_gap_eV": 1.46, "least_direct_gap_at": "zone-boundary point k = (0, 1, 0)", "band_gap_with_spin_orbit_eV": 1.3, "least_direct_gap_with_spin_orbit_eV": 1.46}, "ground_state": {"method": "r²SCAN", "program": "dft", "energy_above_hull_meV_per_atom": 21, "band_gap_eV": 0.99, "band_gap_with_spin_orbit_eV": 0.99, "magnetic_order": "none"}, "run_times": {"this_property": ["HSE06 single point with band energies, 2 runs (10 atoms, bands at 1 k-point): 9 s (32 k-points) and 38 s (96 k-points) on 16 vCPUs.", "HSE06+SOC single point with band energies (10 atoms, 32 k-points, bands at 1 k-point): 5.8 min on 32 vCPUs (Intel Xeon).", "Together these used 3.3 vCPU-hours."]}}